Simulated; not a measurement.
{"formula": "AgGaSe2", "space_group": "I-42d", "property": "relaxed structure and ground state", "method": {"name": "r²SCAN0", "program": "dft", "in_general": "The crystal is relaxed with density functional theory in a plane-wave PAW code, using r²SCAN0, a hybrid of r²SCAN with a quarter of exact exchange, with spin. DFT starts from a learned potential's guess (PET-MAD or PET-OMat) where that lies near the starting structure, and from the starting structure too where the guess goes far. A few collinear magnetic orders are tried wherever a moment survives, and the relaxation keeps the starting symmetry unless such an order lowers it. All this is at 0 K, for perfectly ordered crystals, without zero-point energy, spin–orbit coupling, a Hubbard U or long-range dispersion forces. Here r²SCAN relaxes each crystal first and searches its magnetic orders. r²SCAN0 then relaxes it again on a coarser k-mesh, and its energy is corrected to the usual mesh by the change that r²SCAN shows between the two. In HSE06, where we tested it, that leaves an error of about 2 meV per atom in an insulator, and up to 20 in a metal. Where both functionals give a crystal no moments and a gap of over 0.15 eV, and r²SCAN shows that the coarser mesh displaces its structure, that is corrected in the same way.", "caveats": ["r²SCAN0 is meant for wide gaps. In our tests, those that it put under 5 eV were 0.8 eV too wide on average."]}, "values": {"volume_Å3_per_atom": 24.66, "density_g_per_cm3": 5.65, "formation_energy_eV_per_atom": -0.652, "band_gap_eV": 2.41, "least_direct_gap_eV": 2.41, "magnetic_order": "none"}, "structure": {"cell": {"a": 6.01, "c": 10.925}, "sites": [["Ag", "4a", 0, 0, 0], ["Ga", "4b", 0, 0, 0.5], ["Se", "8d", 0.2856, 0.25, 0.125]], "relaxed_in": "r²SCAN0", "starting_structure": "a measured one from the Crystallography Open Database", "before_relaxation": {"space_group": "I-42d", "cell": {"a": 5.973, "c": 10.88}, "sites": [["Ag", "4a", 0, 0, 0], ["Ga", "4b", 0, 0, 0.5], ["Se", "8d", 0.27, 0.25, 0.125]]}}, "measured": ["Measured at an unlisted temperature: a = 5.973 Å and c = 10.880 Å (Hahn et al., Zeitschrift für anorganische und allgemeine Chemie, 1953; COD 1509351). The relaxed volume is 1.7% larger. In the measured cell, the relaxed fractional coordinates put every atom within 0.10 Å of its measured place."], "notes_on_the_results": {"notes": ["Relaxed AgGaSe₂: space group I-42d, 8 atoms in the primitive cell, 24.66 Å³ per atom, 5.65 g/cm³", "Neighbours: Ag has 4 Se at 2.66 Å [AgSe₄ tetrahedron, angles 105 to 118°]. Ga has 4 Se at 2.40 Å [GaSe₄ tetrahedron]. Se has 2 Ga at 2.40 Å (115° apart) and 2 Ag at 2.66 Å.", "Formation energy: −0.652 eV per atom, from fcc Ag (space group Fm-3m), α-Ga (space group Cmce) and trigonal Se (space group P3_121).", "Magnetism: no moments. No lower state with moments came from a search in r²SCAN, or from a start with high spins in r²SCAN0.", "r²SCAN had relaxed the crystal to 24.87 Å³ per atom.", "Band gap (r²SCAN0): 2.41 eV, direct, at Γ. On this structure r²SCAN's gap is 0.93 eV, and direct. r²SCAN0 is meant for wide gaps. In our tests, those that it put under 5 eV were 0.8 eV too wide on average."]}, "run_times": {"this_calculation": ["r²SCAN single point, 5 runs (8 atoms): from 6 s (75 k-points) to 30 s (75 k-points, spin-polarised) on 4 vCPUs (Intel Xeon), summing to 82 s.", "r²SCAN relaxation (8 atoms, 5×5×5 k-mesh, 4 steps): 30 s on 4 vCPUs (Intel Xeon 6975P-C).", "r²SCAN0 single point, 5 runs (8 atoms, 75 k-points): from 22 s to 5.1 min (spin-polarised) on 16 vCPUs, summing to 15 min.", "PBEsol+U single point (8 atoms, 16 k-points, spin-polarised): 12 s on 4 vCPUs (Intel Xeon Platinum 8488C).", "r²SCAN0 relaxation (8 atoms, 75 k-points, 4 steps): 9.6 min on 16 vCPUs (Intel Xeon).", "r²SCAN single point with band energies, 2 runs (8 atoms, 5×5×5 k-mesh): 18 s (bands at 3 k-points) and 46 s (bands at 70 k-points) on 4 vCPUs.", "r²SCAN0 single point with band energies (8 atoms, 75 k-points, bands at 2 k-points): 59 s on 16 vCPUs (Intel Xeon).", "Together these used 7.0 vCPU-hours."]}}